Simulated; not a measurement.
{"formula": "Pd3CuZn4", "space_group": "P4/mmm", "property": "orbital make-up of the electronic states", "method": {"name": "r²SCAN, with Löwdin's projections of the states", "program": "our DFT code", "known_error": "In our tests on 61 crystals, our DFT code and VASP agreed within 0.05 eV on a centre and 1 point on a share nine times in ten, but another choice of orbitals often changes a share by 10 to 60% of itself, and typically moves a centre by 0.1 eV, or by 0.3 for an early metal's d and 0.7 for a metal's p."}, "notes": ["Our DFT code projects the states on free atoms' orbitals, made orthogonal by Löwdin's method, and our own script averages over energy, so counts and shares are approximate.", "A shell's centre is the mean energy of the middle 80% of its filled states, over all its element's atoms, and its marks are the means around their 10% and 90% points. Its count includes its share of the bonds, so a formally empty shell has one too.", "In our tests against measurement (in arXiv:1505.05245 and arXiv:2007.11150), r²SCAN put the d states of Zn and Cd 1.6 to 3.2 eV too high.", "Energies are from the Fermi level, and states are counted down to −12 eV, or −17 for Zn 3d. A shell may have gaps between its marks, so its centre is a mean and needn't be a level. Weight in a distant band can pull a mark far out, and the centre too.", "Densities of states are of both spins, and are converged to about 5%, except beside narrow peaks and in dips. Those at the Fermi level are averaged over about 0.1 eV, so beside a steep edge they take in its tail."], "caution": "Some of these results are doubtful; see the notes after them.", "structure": {"cell": {"a": 2.931, "c": 12.631}, "sites": [["Pd", "1a", 0, 0, 0], ["Pd", "2g", 0, 0, 0.2563], ["Cu", "1b", 0, 0, 0.5], ["Zn", "2h", 0.5, 0.5, 0.1289], ["Zn", "2h", 0.5, 0.5, 0.3851]], "relaxed_in": "r²SCAN", "starting_structure": "a calculated one from the Alexandria database"}, "values": {"filled_shells": {"Pd 4d": {"electrons_per_atom": 9.6, "centre_eV": -3.39, "lower_mark_eV": -5.6, "upper_mark_eV": -2.1}, "Cu 3d": {"electrons_per_atom": 9.8, "centre_eV": -3.42, "lower_mark_eV": -4.6, "upper_mark_eV": -2.6}, "Zn 3d": {"electrons_per_atom": 10.0, "centre_eV": -7.6, "lower_mark_eV": -8.0, "upper_mark_eV": -6.8}}, "states_at_the_fermi_level_per_eV_per_atom": 0.26, "mean_states_per_eV_per_atom_in_ranges_from_the_fermi_level": {"−1.5 to 0 eV": 0.28, "−0.3 to 0 eV": 0.23, "0 to 0.3 eV": 0.31, "0 to 1.5 eV": 0.28}, "shares_at_the_fermi_level_percent": {"Pd 4d": 23, "Cu 3d": 3, "Zn 3d": 1, "the rest": 72}, "states_at_the_fermi_level_per_eV_per_atom_of_its_element": {"Pd 4d": 0.16, "Cu 3d": 0.069, "Zn 3d": 0.007}}, "ground_state": {"method": "r²SCAN", "program": "our DFT code", "energy_above_hull_meV_per_atom": 12, "magnetic_order": "none"}, "notes_on_the_results": {"notes": ["Within 1.5 eV of the Fermi level the density of states, per eV and atom and averaged over about 0.1 eV, is highest (0.34) at −1.25 eV. Within 1.5 eV of the Fermi level it is lowest (0.23) at −0.25 eV.", "The rest of the states lies in shells that aren't named, such as most elements' outer s, or in no orbital, as between the atoms. At the Fermi level it is so large that the named shells are a poor description. Most metals' empty p shells aren't projected on, so their neighbours' counts and shares take in part of that weight."]}, "run_times": {"this_property": ["Our DFT code, r²SCAN single point with density of states (8 atoms, 432 k-points, 2,904-point k-mesh for the density of states): 21 s on 16 vCPUs (AMD EPYC)."]}}